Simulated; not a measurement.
{"fragment": "SiH3SiH2", "formula": "Si2H5", "covered_by": "Cl*, 6 in the cell, or 6.0 a nm²", "face": "Rh(111)", "about": "Part of a network of reactions for the thermal atomic layer deposition of Rh on itself. The slab was cut from the crystal at rev-vdW-DF2's lattice (a = 3.811 Å), and is 6.6 Å thick, with its lowest 50% of atoms held. In rev-vdW-DF2's tests of this slab with Cl, CO and an adatom, a finer k-mesh than the energies' moved an energy of adsorption by up to 0.01 eV (0.6%), a wider cell (where the site was the same) by 0.04 eV (2.1%), and more held layers by 0.06 eV (3.0%), where the percentages are of those energies' mean size. The clean slab has no moment in rev-vdW-DF2, but r²SCAN+rVV10 has a magnetic state that is 3 meV an atom lower, which isn't used.", "method": "Plane-wave PAW DFT in our DFT code. rev-vdW-DF2 made the structures and vibrations, from starts that learned potentials proposed, and r²SCAN+rVV10, optB88-vdW and RPBE are single points on those structures. optB88-vdW is close kin to rev-vdW-DF2, so their agreement shows little. RPBE has no dispersion, so it binds large fragments too weakly, to the slab and to each other. A star marks what is adsorbed. Energies are electronic, with no zero-point energy unless they say so. PET-MAD ran with D3 dispersion. The slab is Rh64, with its lowest 32 atoms held, in a cell of 1.01 nm² by 22.5 Å, with a dipole correction. Its k-mesh is 2×2 shifted for structures and 3×3 shifted for energies, which are extrapolated from a Gaussian smearing of 0.2 eV. Each energy had a search for lower electronic states. rev-vdW-DF2's also tested for a magnet, and the other methods have spin only where it found one. In a bond or a structure the slab's atoms are marked (s) and the layer's (l), and z is from the slab's highest atom under the layer alone. Atoms count as bonded within 1.22 times the sum of their covalent radii plus 0.1 Å, and hollows of different stacking aren't told apart. Wavenumbers are with the slab held still, so by the reduced mass the stretch of a bond to one of its atoms is too low, by up to about half where that atom is much the lighter. The layer is held still too, so the stretch of a heavy atom's bond to one of its light atoms can be several times too low. The layer's copies are spectators, and whatever the equation names is added to them. Every structure has that same count, which stay whole on the slab but are arranged anew, and its energy is taken against the layer alone, as its own search arranged it, which needn't be the lowest way. What is added can squeeze the spectators into the rest of a small cell, which can cost more than on a wide face at this coverage. Only a metal atom that is added, bare or in a complex, may bond to spectators, and not if one of its ligands is their like. Any other bond to one counts as another species, and so as another step. Whether such a layer would form, or last at a process's temperature, isn't tested here.", "the_layer_alone_in_rev-vdW-DF2": {"copies_by_their_bonds": {"Cl to 3 Rh": 4, "Cl to 2 Rh": 2}}, "known_errors": ["Against 9 binding energies of H, O and small molecules on Ru, Rh and Ir, derived from measurements, the mean absolute error was 0.33 eV (29% of the mean size) in rev-vdW-DF2, 0.49 (43%) in r²SCAN+rVV10, 0.33 (29%) in optB88-vdW and 0.29 (25%) in RPBE. In rev-vdW-DF2, all of them were too strong. RPBE's error is mostly that of NH₃ and two alkanes, which it binds too weakly or not at all. In rev-vdW-DF2, 7 differences between them of over 0.2 eV (0.61 on average) were 25% off, and 100% had the right sign. So rev-vdW-DF2 missed our pass mark (0.2 eV and 25%, with differences under 50% off and 85% right in sign). Trends between faces are barely tested. No measured case had a halogen, a precursor or a large ligand, or was on Mo or a compound.", "That check is of clean faces. Among spectators only two values were checked, water's binding among O on Ru and CO's barrier to burning among O on Rh (with 0.44 of a layer, against the measured 0.5), and the mean absolute error was 0.18 eV (20% of the mean size) in rev-vdW-DF2, 0.33 (37%) in r²SCAN+rVV10, 0.18 (21%) in optB88-vdW and 0.27 (30%) in RPBE. These are too few for a pass.", "A lower arrangement may exist. A fragment that is no step's reactant has seldom had such a start.", "Of 161 random states and tops on covered faces, a search twice as long from another seed found one lower by over 0.1 eV for 29 (18%), by 1.12 eV at most, and only a higher one for 25. It found one for 1 of the 2 that had none.", "In 14 random cases with no spin in the narrower cells, VASP's r²SCAN+rVV10 gave the saddles' heights over their two ends within 0.008 eV of this program's on average (1.0% of their mean size), and 0.04 eV at worst."], "search": "The learned potential PET-MAD relaxed 56 starts, and then 32 changes to the lowest. Some were set aside, as it bonded to a spectator (20 starts); it broke up (14 starts); a spectator rose out of contact with the slab (1 start). Another learned potential relaxed the lowest again. DFT relaxed 5 of the proposed structures.", "reaction": "2 SiH4(g) → SiH3SiH2* + 1.5 H2(g)", "its_energy_eV": {"covered": {"rev-vdW-DF2": -2.9, "r²SCAN+rVV10": -3.33, "optB88-vdW": -2.59, "RPBE": -1.45, "range": "1.88 eV, 73% of their mean size (0.74 eV without RPBE)", "signs": "agree"}}, "in_rev-vdW-DF2": {"bonded": "Si to 3 Rh (×2); H to 1 Rh (×3)", "bonds_to_the_slab_Å": {"Si1–Rh(s)": [2.29, 2.31, 2.36], "H3–Rh(s)": [1.62], "Si4–Rh(s)": [2.27, 2.31, 2.37], "H6–Rh(s)": [1.66], "H7–Rh(s)": [1.6]}, "own_bonds_Å": {"Si1–H2": 1.49, "Si1–H3": 1.89, "Si1–Si4": 2.88, "Si4–H5": 1.49, "Si4–H6": 1.78}, "bader_charge_e": 1.77, "bader_charges_e": {"Si1": 1.71, "H2": -0.58, "H3": -0.15, "Si4": 1.77, "H5": -0.6, "H6": -0.28, "H7": -0.1}, "work_function_eV": {"the_layer_alone": 5.45, "with_it": 5.56}, "wavenumbers_cm-1": "161 183 203 245 288 324 359 384 452 481 506 517 567 605 666 875 1706 1837 1892 2143 2173", "to_the_nearest_spectators_Å": ["H6–Cl(l) 2.75", "H6–Cl(l) 2.91", "Si1–Cl(l) 2.99"], "structure_Å": "Si1 0.00 0.00 1.73; H2 0.00 -0.03 3.22; H3 0.21 1.87 1.61; Si4 2.88 -0.14 1.72; H5 2.93 -0.21 3.21; H6 2.91 1.64 1.67; H7 4.77 -0.89 1.55; Rh(s) -1.29 -0.88 0.06; Rh(s) 0.09 1.55 0.02; Rh(s) 1.43 -0.88 0.08; Rh(s) 2.80 1.51 0.02; Rh(s) 4.22 -0.90 0.04; Cl(l) 1.81 4.08 2.29; Cl(l) 5.47 3.02 1.80; Cl(l) -2.48 1.55 2.37"}, "notes": ["On the clean face it relaxed to SiHSiH* + 3 H*."], "doubts": ["Some of these results are doubtful; see the notes after them."], "notes_on_the_results": {"doubts": ["SiH3SiH2* is 0.36 eV higher in rev-vdW-DF2 in the lowest pose found with no bond past the usual limit.", "In rev-vdW-DF2 2 of 5 starts of SiH3SiH2* didn't stay as they were. The lowest of those became SiH3* + SiH2*, 0.01 eV above the given state, which may be short-lived."]}, "run_times": ["a search for a fragment's layers with the learned potential PET-MAD (80 atoms): 1,320 s on 16 vCPUs (AMD EPYC).", "anneals by molecular dynamics, and relaxations with a learned potential, and not DFT (70 atoms): 82 s on one shared H100.", "relaxations with a learned potential, and not DFT, 2 runs (70 to 77 atoms): 1 to 3 s each on one shared H100.", "rev-vdW-DF2 relaxation of a slab in our DFT code, 9 runs (70 to 77 atoms): 43 to 362 s each on 16 vCPUs (AMD EPYC, Intel Xeon).", "rev-vdW-DF2 single point on a slab in our DFT code, with a search for lower electronic states, 3 runs (70 to 77 atoms): 22 to 522 s each on 16 vCPUs (AMD EPYC, Intel Xeon).", "a search for a fragment's poses with the learned potential PET-MAD (71 atoms): 243 s on 16 vCPUs (AMD EPYC).", "a search for a fragment's poses among spectators with the learned potential PET-MAD (77 atoms): 532 s on 16 vCPUs (Intel Xeon).", "r²SCAN+rVV10 single point on a slab in our DFT code, with a search for lower electronic states, 2 runs (70 to 77 atoms): 106 to 201 s each on 16 vCPUs (AMD EPYC, Intel Xeon).", "optB88-vdW single point on a slab in our DFT code, with a search for lower electronic states, 2 runs (70 to 77 atoms): 40 to 45 s each on 16 vCPUs (AMD EPYC).", "RPBE single point on a slab in our DFT code, with a search for lower electronic states, 2 runs (70 to 77 atoms): 27 to 114 s each on 16 vCPUs (AMD EPYC, Intel Xeon).", "rev-vdW-DF2 force constants of an adsorbate by finite differences in our DFT code, 2 runs (77 atoms): 189 to 227 s each on 16 vCPUs (AMD EPYC)."]}